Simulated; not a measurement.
{"formula": "HfZrCuGe4", "space_group": "Cmcm", "property": "electric field gradients and quadrupole couplings", "method": {"name": "r²SCAN", "program": "dft", "known_error": "In our tests on 74 crystals, 83 quadrupole couplings of various elements lay typically 10% from the measured ones, and within 25% four times in five, though small ones can be far off."}, "notes": ["The gradients are for atoms at rest. Vzz is the tensor's principal value of largest size. A coupling is the size of eQVzz/h, for the isotope's tabulated quadrupole moment Q (Stone, IAEA, INDC(NDS)-0833, 2021). A site's number counts its element's sites in the structure's order.", "Spin–orbit coupling is left out, which can move the gradients at and beside Hf. In our tests it moved some heavy elements' by next to nothing, and Bi's in Bi₂Se₃ by over half."], "structure": {"cell": {"a": 3.785, "b": 33.443, "c": 3.765}, "sites": [["Hf", "4c", 0, 0.0474, 0.25], ["Zr", "4c", 0, 0.3228, 0.25], ["Cu", "4c", 0, 0.7499, 0.25], ["Ge", "4c", 0, 0.2031, 0.25], ["Ge", "4c", 0, 0.4731, 0.25], ["Ge", "4c", 0, 0.6123, 0.25], ["Ge", "4c", 0, 0.8874, 0.25]], "relaxed_in": "r²SCAN", "starting_structure": "a calculated one, made by putting other elements into a structure from the Materials Project or the Crystallography Open Database and relaxing it with the learned potential PET-OMat"}, "values": {"sites": {"Hf": {"Vzz_1e21_V_per_m2": -1.93, "asymmetry": 0.11, "isotope": "177Hf", "quadrupole_coupling_size_MHz": 157, "highest_NQR_line_MHz": 33.7}, "Zr": {"Vzz_1e21_V_per_m2": -0.2, "asymmetry": 0.76, "isotope": "91Zr", "quadrupole_coupling_size_MHz": 0.846, "highest_NQR_line_MHz": 0.233}, "Cu": {"Vzz_1e21_V_per_m2": 1.42, "asymmetry": 0.01, "Vzz_axis": "along b", "isotope": "63Cu", "quadrupole_coupling_size_MHz": 7.57, "highest_NQR_line_MHz": 3.79}, "Ge1": {"Vzz_1e21_V_per_m2": 8.95, "asymmetry": 0.03, "isotope": "73Ge", "quadrupole_coupling_size_MHz": 42.4, "highest_NQR_line_MHz": 7.07}, "Ge2": {"Vzz_1e21_V_per_m2": 14.5, "asymmetry": 0.43, "isotope": "73Ge", "quadrupole_coupling_size_MHz": 68.8, "highest_NQR_line_MHz": 11.3}, "Ge3": {"Vzz_1e21_V_per_m2": -12.8, "asymmetry": 0.06, "isotope": "73Ge", "quadrupole_coupling_size_MHz": 60.5, "highest_NQR_line_MHz": 10.1}, "Ge4": {"Vzz_1e21_V_per_m2": -12.8, "asymmetry": 0.12, "isotope": "73Ge", "quadrupole_coupling_size_MHz": 60.8, "highest_NQR_line_MHz": 10.1}}}, "ground_state": {"method": "r²SCAN", "program": "dft", "energy_above_hull_meV_per_atom": 2, "magnetic_order": "none"}, "notes_on_the_results": {"notes": ["By Löwdin's projections, Cu's d orbitals hold 9.70 electrons, and dxy + dx²−y² − (dxz + dyz)/2 − dz² is +0.03, with z along the axis of Vzz. These counts move charge from anions to cations, so they compare only between sites with like neighbours, and to about 0.03 electron. A positive imbalance makes Vzz more positive, but uneven p orbitals, which aren't counted, often outweigh it.", "At Hf, Zr, Ge1, Ge2, Ge3 and Ge4, a coarser mesh of k-points may change the gradient by up to a quarter, or by 0.04 × 10²¹ V/m² where it is small."]}, "run_times": {"this_property": ["r²SCAN single point with electric field gradients, 2 runs (14 atoms): 20 s (400 k-points) and 41 s (784 k-points) on 16 vCPUs (AMD EPYC).", "r²SCAN single point (14 atoms, 400 k-points): 28 s on 16 vCPUs (AMD EPYC).", "Together these used 24 vCPU-minutes."]}}